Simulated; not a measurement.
{"formula": "SrCaSi", "space_group": "Pnma", "property": "quasiparticle band gap", "method": {"name": "G₀W₀ from r²SCAN, without phonons or spin–orbit coupling, but for the values that name the coupling", "program": "dft", "known_error": "In our tests on 44 semiconductors without heavy atoms, none an oxide, G₀W₀ from r²SCAN missed the measured band gap by 0.15 eV on average, and was more often too wide."}, "notes": ["Those differ slightly, which adds to the error of any difference between the runs, and can by itself fail a check.", "For the gap with spin–orbit coupling, each band edge is moved as the coupling moves it in r²SCAN.", "The DFT code gives the quasiparticle levels, and our own scripts extrapolate them in plane waves and k-points and interpolate them onto a denser mesh of k-points.", "Coordinates of k are in the reciprocal axes of the conventional cell."], "structure": {"cell": {"a": 8.098, "b": 4.933, "c": 9.097}, "sites": [["Sr", "4c", 0.0222, 0.25, 0.1794], ["Ca", "4c", 0.1475, 0.25, 0.5744], ["Si", "4c", 0.2681, 0.25, 0.895]], "relaxed_in": "r²SCAN", "starting_structure": "a measured one from the Crystallography Open Database"}, "values": {"band_gap_eV": 1.0, "gap_type": "indirect, but nearly direct", "valence_top_at": "near k = (0, 0.04, 0)", "conduction_bottom_at": "Γ", "least_direct_gap_eV": 1.02, "least_direct_gap_at": "Γ", "numerical_error_eV": 0.06, "quasiparticle_weight_at_valence_top": 0.72, "quasiparticle_weight_at_conduction_bottom": 0.74, "gap_between_the_same_states_in_r²SCAN_eV": 0.69, "gap_between_the_same_states_with_bare_exchange_eV": 4.9, "band_gap_with_spin_orbit_eV": 1.0, "least_direct_gap_with_spin_orbit_eV": 1.02}, "ground_state": {"method": "r²SCAN", "program": "dft", "energy_above_hull_meV_per_atom": 0, "band_gap_eV": 0.69, "magnetic_order": "none"}, "notes_on_the_results": {"notes": ["At their nearest, the two edges' k-points lie 0.05 Å⁻¹ apart.", "On 45 k-points, with the screening and the empty bands cut off at 100 eV, G₀W₀'s gap is an unconverged 0.92 eV. Extrapolating the mesh, from 18 and 45 points, changes that by +0.03 eV. Extrapolating the basis, by runs with harder PAW files and cutoffs of up to 260 eV on a coarser mesh, and by a remainder that is fitted to higher cutoffs in small cells, changes it by +0.05 eV. An edge lies between the mesh's points, where the correction is interpolated. The numerical error is about ±0.06 eV, mostly from the basis.", "Spin–orbit coupling changes r²SCAN's gap by under 0.02 eV."]}, "run_times": {"this_property": ["G₀W₀@r²SCAN quasiparticle energies with their ground state, 2 runs (12 atoms, 873 bands, 100 eV screening cutoff): 29 s (18 k-points) and 62 s (45 k-points) on 16 vCPUs (AMD EPYC).", "G₀W₀@r²SCAN quasiparticle energies with their ground state (12 atoms, 2 k-points, 873 bands, 100 eV screening cutoff): 18 s on 4 vCPUs (AMD EPYC).", "G₀W₀@r²SCAN quasiparticle energies with their ground state, 2 runs (12 atoms, 2 k-points): 2.0 min (936 bands, 105 eV screening cutoff) and 6.8 min (1,797 bands, 165 eV screening cutoff) on 4 vCPUs (AMD EPYC).", "G₀W₀@r²SCAN quasiparticle energies with their ground state (12 atoms, 2 k-points, 3,508 bands, 260 eV screening cutoff): 11 min on 16 vCPUs (AMD EPYC).", "r²SCAN single point with band energies, 2 runs (12 atoms, 60 k-points): 7 s (bands at 2 k-points) and 17 s (bands at 16 k-points) on 4 vCPUs (AMD EPYC).", "r²SCAN+SOC single point with band energies (12 atoms, 54 k-points, with a search for the band edges over many further k-points): 12 s on 16 vCPUs (AMD EPYC).", "Together these used 4.0 vCPU-hours."]}}